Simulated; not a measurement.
{"formula": "K2NdIO6", "space_group": "Fm-3m", "property": "refractive index and optical absorption", "method": {"name": "r²SCAN by independent particles, moved to HSE06's gap, without excitons, local fields, phonons or spin–orbit coupling", "program": "our DFT code", "known_error": "We have no test with 4f electrons held in the core, and in our tests on 54 other crystals with direct gaps over 1.2 eV, it missed the refractive index measured below the gap by 3% on average."}, "notes": ["If p, d or f levels of I form a band edge, spin–orbit coupling mixes them, which can brighten a weak or forbidden transition, though not one that parity forbids. The 4f electrons of Nd are held in the core, so every transition from or to them is missing, and the real crystal can absorb light below these onsets.", "The remaining notes are on the crystal's structure and ground state.", "Nd is calculated as trivalent, with its 4f electrons held in the core, so their moment and levels are left out. Its PAW file is pslibrary's, regenerated with an added f projector that was set by agreement with VASP.", "The gap in r²SCAN is usually too narrow, but the 4f levels that are left out, above all Pr's and Tb's, can really lie inside a wide gap, and make the real one narrower still.", "The ground state's values with spin–orbit coupling are our DFT code's without it, plus the changes that VASP finds in r²SCAN, since our DFT code can't add it with our PAW files that hold 4f electrons in the core."], "values": {"refractive_index_at_long_wavelengths": 1.81, "electronic_permittivity": 3.28, "refractive_index_at_589_nm": 1.84, "abbe_number": 44, "onset_of_direct_absorption_at_1_per_μm_eV": 5.28, "onset_above_band_gap_eV": 1.05, "onset_of_direct_absorption_at_10_per_μm_eV": 5.85, "direct_absorption_at_589_nm_per_μm": 0, "efficiency_of_an_ideal_solar_cell_0.5_μm_thick_by_direct_absorption_percent": 0.0}, "structure": {"cell": {"a": 8.413}, "sites": [["K", "8c", 0.25, 0.25, 0.25], ["Nd", "4a", 0, 0, 0], ["I", "4b", 0.5, 0.5, 0.5], ["O", "24e", 0.2765, 0, 0]], "relaxed_in": "r²SCAN", "starting_structure": "a calculated one from the Alexandria database"}, "ground_state": {"method": "r²SCAN", "program": "our DFT code", "energy_above_hull_meV_per_atom": 0, "magnetic_order_without_4f_moments": "none"}, "notes_on_the_results": {"notes": ["Every transition is moved up by 1.13 eV, which makes the least direct gap 4.26 eV, as in HSE06. The band gap in HSE06 is 4.23 eV, and without phonons nothing is absorbed between the two.", "The transition across r²SCAN's least direct gap, at X, is forbidden or nearly so: its Kane energy 2|p|²/m is under 0.01 eV. No transition at that point up to 3.0 eV higher has a mean Kane energy of 1 eV.", "Direct absorption that is under 1 per μm, but can still matter in a thick piece, begins at the least direct gap of 4.26 eV.", "Up to 11 eV, the mean ε₂, smoothed by 0.1 eV, has peaks of 2.2 at 6.4 eV, 3.7 at 7.5 eV and 3.6 at 8.4 eV.", "The onsets share the error of HSE06's gap. In our tests on crystals other than halides to which it gave 4 to 6 eV, HSE06 missed 14 measured band gaps by 0.4 eV on average, nearly always too narrow, and 28 edges of absorption by as much, either way."]}, "run_times": {"this_property": ["Our DFT code, HSE06 single point (10 atoms, 4×4×4 k-mesh): 13 s on 16 vCPUs (Intel Xeon).", "Our DFT code, r²SCAN single point with independent-particle optics (10 atoms, 5×5×5 k-mesh, 78 bands, k·p interpolation between the k-points): 28 s on 4 vCPUs (Intel Xeon).", "Our DFT code, r²SCAN single point with independent-particle optics (10 atoms, 5×5×5 k-mesh, 1 k-point for the optics, 22 empty bands): 10 s on 4 vCPUs (Intel Xeon).", "Together these used 6.0 vCPU-minutes."]}}